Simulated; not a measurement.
{"formula": "SmCuW2O8", "space_group": "P-1", "property": "effective masses", "method": {"name": "r²SCAN without spin–orbit coupling or phonons, as the bare bands' conductivity masses, averaged over each edge's carriers at 300 K", "program": "Our DFT code and BoltzTraP2 26.3.1"}, "notes": ["A carrier's mass is the harmonic mean over directions.", "The distance to the next band is the least at one k-point, among the states within 0.1 eV of the edge.", "Spin–orbit coupling on its heavy atoms can change the masses markedly.", "Real 4f levels, which are left out, can lie within the gap, and then take the place of a band edge.", "Values are capped at 50 mₑ. A heavier mass is only rough, and the interpolation's noise can make it far too light.", "Coordinates of k are in the reciprocal axes of the conventional cell.", "The remaining notes are on the crystal's structure and ground state.", "Sm is calculated as trivalent, with its 4f electrons held in the core, so their moment and levels are left out. Its PAW file is pslibrary's, regenerated with an added f projector that was set by agreement with VASP.", "r²SCAN binds monovalent Cu in oxides too weakly against divalent Cu and the metal, by about 0.1 eV for each Cu atom in our test against measurement. So it makes Cu₂O unstable against CuO and Cu, though the real one is stable. Sm's empty 4f level may really lie below the conduction band, and narrow the gap.", "r²SCAN puts Cu's and Ag's filled d levels too high, so such a compound's gap is typically 0.8 to 1.5 eV too narrow, and can close.", "The ground state's values with spin–orbit coupling are our DFT code's without it, plus the changes that VASP finds in r²SCAN, since our DFT code can't add it with our PAW files that hold 4f electrons in the core."], "caution": "Some of these results are doubtful; see the notes after them.", "structure": {"cell": {"a": 7.164, "b": 7.343, "c": 7.465, "alpha": 115.18, "beta": 115.29, "gamma": 91.39}, "sites": [["Sm", "2i", 0.1775, 0.2827, 0.4528], ["Cu", "2i", 0.2258, 0.6869, -0.0324], ["W", "2i", 0.2714, 0.3006, 0.0327], ["W", "2i", 0.3526, 0.8965, 0.6998], ["O", "2i", 0.0565, 0.3118, 0.1004], ["O", "2i", 0.1446, 0.9909, 0.8019], ["O", "2i", 0.1771, 0.6393, 0.5521], ["O", "2i", 0.1918, 0.3638, 0.8074], ["O", "2i", 0.2851, 0.9864, 0.5033], ["O", "2i", 0.39, 0.1722, 0.263], ["O", "2i", 0.4672, 0.5352, 0.2639], ["O", "2i", 0.4832, 0.8269, 0.0138]], "relaxed_in": "r²SCAN", "starting_structure": "a measured one from the Crystallography Open Database"}, "values": {"electron_mass_mₑ": 4.5, "electron_masses_by_direction_mₑ": {"at 3° from [1−10]": 2.5, "at 7° from the normal to the ab plane": 4.7, "at 7° from [110]": 18}, "electron_density_of_states_mass_mₑ": 6.3, "effective_density_of_conduction_states_at_300_K_per_cm3": 4e+20, "conduction_bottom_at": "near k = (0.17, −0.28, 0.31)", "distance_to_the_next_conduction_band_eV": 0.23, "hole_mass_mₑ": 4.8, "hole_masses_by_direction_mₑ": {"at 22° from [110]": 2.3, "at 22° from a": 5.4, "normal to the ab plane": "over 50"}, "hole_density_of_states_mass_mₑ": 7.1, "effective_density_of_valence_states_at_300_K_per_cm3": 4.7e+20, "valence_top_at": "zone-boundary point k = (0, 0.5, 0)", "distance_to_the_next_valence_band_eV": 0.04}, "ground_state": {"method": "r²SCAN", "program": "our DFT code", "energy_above_hull_meV_per_atom": 20, "magnetic_order_without_4f_moments": "none"}, "notes_on_the_results": {"notes": ["Holes, whose edge lies at the zone-boundary point k = (0, 0.5, 0): 2.30 mₑ at 22° from [110], 5.43 at 22° from a and 150 normal to the ab plane, with a harmonic mean of 4.80. Their density-of-states mass, with all bands and valleys, is 7.06 mₑ. At the edge's own wavevector, the next band lies 0.09 eV lower. Among the states within 0.1 eV of the edge, that vertical distance falls to about 0.04 eV.", "The gap of these bands, 1.43 eV, is well under HSE06's with spin–orbit coupling, 2.54, so their edges may be other states than the real ones, or have other shapes."], "on_the_method": {"known_error": "We have no test on bands as narrow as its electrons' and holes', whose masses depend strongly on the functional, and whose real carriers often hop as small polarons."}}, "run_times": {"this_property": ["Our DFT code, r²SCAN single point with band energies, 5 runs (24 atoms, 36 k-points): from 11 s (bands at 32 k-points) to 33 s (bands at 320 k-points) on 16 vCPUs (AMD EPYC), summing to 2.1 min.", "Our DFT code, r²SCAN single point with band energies (24 atoms, 36 k-points, bands at 1 k-point): 21 s on 4 vCPUs (AMD EPYC).", "BoltzTraP2, band interpolation and Boltzmann transport (24 atoms, 7 bands, 390 irreducible k-points): 8 s on 4 vCPUs (AMD EPYC).", "Together these used 36 vCPU-minutes."]}}